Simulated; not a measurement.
{"formula": "Ni7In2GaAs2", "space_group": "C2/m", "property": "Bader charges", "method": {"name": "r²SCAN, with Bader's analysis of the density", "program": "our DFT code", "known_error": "In our tests on over 100 crystals, our DFT code's and VASP's mean charges of an element differed by 0.01 e in the median, and by about 0.3 e at most, in perchlorates, where our DFT code's match a calculation with all the electrons."}, "notes": ["Sites are numbered by element in the order of the structure's list, and are given only where an element's atoms differ by 0.05 e or more.", "A Bader charge is not an oxidation state: in a salt it's usually smaller, and in an alloy it also counts how the atoms share the space.", "Our own script averages the atoms' charges, and gives any maximum of the density on a bond between two like atoms of a non-metal or metalloid to those atoms.", "Electrons between the atoms, as in an electride, count as an atom's unless the density has a maximum there."], "structure": {"cell": {"a": 5.096, "b": 5.086, "c": 13.501, "beta": 95.57}, "sites": [["Ni", "2a", 0, 0, 0], ["Ni", "4i", 0.1055, 0, 0.4106], ["Ni", "8j", 0.2153, 0.2497, 0.8698], ["In", "4i", 0.389, 0, 0.5997], ["Ga", "2b", 0, 0.5, 0], ["As", "4i", 0.0634, 0, 0.238]], "relaxed_in": "r²SCAN", "starting_structure": "a calculated one from the Alexandria database"}, "values": {"mean_charges_e": {"Ni": -0.13, "In": 0.49, "Ga": 0.43, "As": -0.23}, "charges_of_unlike_sites_e": {"Ni1": -0.15, "Ni2": -0.31, "Ni3": -0.04}, "mean_basin_volumes_Å3": {"Ni": 12.4, "In": 18.9, "Ga": 11.3, "As": 19.0}}, "ground_state": {"method": "r²SCAN", "program": "our DFT code", "energy_above_hull_meV_per_atom": 102, "magnetic_order": "none"}, "run_times": {"this_property": ["Our DFT code, r²SCAN single point with Bader charges (12 atoms, 588 k-points): 53 s on 16 vCPUs (Intel Xeon)."]}}